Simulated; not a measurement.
{"material": "amorphous SiO₂/largely crystalline HfO₂ with an oxide layer of 50% Al and 50% P", "family": "dipole layers between amorphous silica and largely crystalline hafnia", "design": {"dopant": "P", "codopant": "Al", "share": 50}, "added_cations_1e14_per_cm2": {"Al": 3.63, "P": 3.63}, "method": "Learned potentials made this structure. NEP89 quenched the two films, and PET-MAD relaxed them, and then, with every mass set to 25 u, melted the middle of the stack at 5000 K, held it at 3200 K for 4.5 ps, cooled it to 1400 K in 9 ps and then to 100 K, and relaxed it. r²SCAN at 500 eV (PAW, Γ point, dipole correction) then relaxed it for up to 12 steps, towards 0.12 eV/Å. Atoms tagged 0 stayed where the potentials put them, and those tagged 2 moved as one body. The undoped stacks' and crystalline oxides' values were calculated beforehand in the DFT code, with the same PAW files. A threshold shift is the vacuum step of a blank, which is the same stack with a layer of HfO₂, less this stack's. In trials with P alone, no chain of bonds joined the silica to the hafnia in 3 of 16 cells. The shift of such a cell is that of two separate faces with the oxide between them, and not of a bonded gate stack.", "check_against_measurements": "This method missed its check: for six elements, differences between mean shifts were 0.32 V off, where 0.25 was allowed and predicting no change gives 0.44. That supports a large change's direction, and not its size. The other quantities are unchecked. Measured with Al alone, in other stacks: +40 mV for each 10¹⁴/cm² (Suarez-Segovia et al., IEEE Electron Device Letters), and +0.12 V for 0.56 nm of its oxide (Zheng et al., IEEE Transactions on Electron Devices, 2022). No measured shift was compared for P.", "limits": "There is no silicon channel, gate metal or fixed charge, and the layer was put at the interface by hand. The potentials have no explicit long-range electrostatics. PET-MAD's energies favour large dipoles more than r²SCAN's do, so it probably exaggerates differences between layers. The slab's free faces can set its gap. The melt's height is fixed by an assumed volume for each oxide, which the added thickness mostly repeats.", "note": "This is one small glass. Its step scatters from glass to glass by 0.6 to 1.2 V, depending on the layer, so only the mean of many is a prediction. A state's shares are as the DFT code divides it among the atoms, and another division would give other shares.", "zero_of_the_shifts": "The blank only adds HfO₂ to HfO₂, which should shift nothing, yet its vacuum step lies 0.26 ± 0.05 V from that of the stack with no layer, for an unknown cause. So the zero of these shifts is unsure by about that much, and those from the blank were mostly more negative than the measured ones. This layer's mean shift is negative from the blank and positive from the stack with no layer, so the calculation doesn't show which way it moves a threshold.", "threshold_shift_of_all_cells_V": {"mean": -0.025, "standard_error": 0.11, "cells": 124, "mean_from_the_stack_with_no_layer": 0.246}, "r2SCAN": {"vacuum_step_hafnia_less_silica_eV": -1.211, "slab_gap_eV": 4.197, "highest_filled_state_shares": {"O": 0.94, "Si": 0.01, "Hf": 0.0, "P": 0.05, "Al": 0.0}, "lowest_empty_state_shares": {"O": 0.4, "Si": 0.0, "Hf": 0.6, "P": 0.0, "Al": 0.0}, "threshold_shift_V": 0.295, "largest_force_left_eV_per_angstrom": 0.246, "dopants": {"Al": {"effective_coordination_number": 4.2, "oxygen_bond_angstrom": 1.789, "share_of_its_oxygens_on_Si": 0.18, "share_of_its_oxygens_on_Hf": 0.53}, "P": {"effective_coordination_number": 3.91, "oxygen_bond_angstrom": 1.536, "share_of_its_oxygens_on_Si": 0.38, "share_of_its_oxygens_on_Hf": 0.25}}, "Si_O_Si_bridges": 43, "oxygens_on_one_Si": 11, "O_O_bonds": 0}, "structure_from_the_learned_potentials": {"cell_angstrom": [10.5, 10.5, 30.0], "elements": "O O O O O O O O O O Si O O Si O Si O Si Si Si O O Si O Si Si O O O O O O O O O Si Si Si Si O O O O Si Si Si Si O O O O O O Si O Si Si Si O Si Si O O O Si O O O O O O O O O Hf O O Hf O O O O Hf Hf O Hf Hf O O O O O O O Hf Hf Hf O O O Hf O O O O Hf O O O O O Hf Hf O O O O Hf O O O Hf Hf O O Hf Hf O O O Hf O Hf O O Hf Hf O Hf O Hf O O O P O O O O Al O O Al O Al O O O P O O O O P O P O Al", "tags": "111111010110011001101100110001111110100000001100101011010100010101000000212212122222111121121111122112211112221212222211212122112222211111212211111111111111111111111111", "positions_angstrom": [[1.323, 6.824, 11.976], [3.477, 7.492, 13.208], [9.408, 10.29, 11.3], [1.199, 0.532, 10.397], [9.377, 5.95, 11.434], [0.234, 4.913, 13.39], [4.453, 9.65, 7.125], [3.168, 1.475, 17.035], [8.537, 1.467, 6.677], [7.923, 7.688, 10.129], [2.863, 6.324, 12.23], [7.376, 3.233, 5.364], [0.946, 4.693, 7.366], [1.497, 3.886, 13.233], [6.368, 10.237, 10.701], [6.876, 3.673, 9.287], [5.668, 2.308, 6.889], [3.924, 0.644, 12.704], [1.793, 2.0, 10.707], [7.638, 4.477, 6.405], [7.418, 4.885, 10.221], [6.916, 2.152, 9.86], [7.037, 1.801, 6.149], [3.736, 7.984, 9.184], [4.702, 1.961, 16.581], [10.3, 10.306, 9.967], [4.227, 7.091, 6.778], [0.634, 2.072, 6.957], [2.06, 8.692, 7.259], [7.594, 8.866, 12.534], [2.785, 4.872, 12.951], [3.744, 6.087, 10.874], [6.693, 3.161, 14.505], [3.062, 10.284, 13.905], [9.66, 7.406, 13.529], [10.15, 5.696, 7.389], [8.643, 7.343, 14.775], [1.544, 3.213, 7.695], [5.978, 0.838, 9.536], [6.539, 0.26, 5.772], [0.088, 8.867, 9.091], [5.784, 6.479, 8.754], [7.687, 3.846, 7.903], [4.573, 2.698, 8.015], [4.029, 8.919, 13.707], [4.754, 6.997, 9.962], [0.469, 8.68, 7.509], [9.09, 5.178, 6.264], [5.628, 7.723, 11.084], [5.279, 3.87, 8.929], [3.2, 1.422, 11.471], [10.352, 9.984, 6.733], [1.218, 2.932, 11.92], [6.931, 8.69, 11.088], [9.738, 0.863, 8.864], [10.411, 6.284, 12.584], [5.798, 6.813, 7.147], [8.502, 6.14, 10.11], [4.536, 1.378, 8.971], [9.944, 0.983, 7.263], [3.575, 8.362, 7.595], [4.795, 9.738, 12.516], [6.461, 5.6, 6.318], [9.509, 0.415, 16.84], [6.073, 9.755, 6.988], [1.296, 2.677, 18.479], [9.519, 5.755, 8.883], [6.605, 8.215, 6.836], [3.15, 3.108, 7.354], [6.627, 10.364, 8.404], [1.504, 2.949, 9.283], [10.481, 7.232, 6.992], [4.635, 1.325, 22.819], [9.391, 6.347, 17.628], [1.133, 8.046, 24.208], [1.13, 9.3, 22.625], [7.809, 7.741, 19.84], [6.382, 5.461, 23.108], [4.899, 5.108, 18.581], [1.135, 6.574, 22.821], [6.381, 4.087, 24.578], [8.129, 9.302, 22.626], [9.883, 5.463, 23.108], [4.635, 2.794, 24.21], [4.983, 6.054, 15.62], [1.208, 3.898, 20.377], [9.718, 1.046, 18.994], [3.064, 5.182, 20.909], [8.132, 6.577, 22.818], [1.108, 5.598, 19.319], [10.074, 2.647, 20.419], [1.136, 4.049, 22.628], [8.063, 5.132, 19.198], [6.35, 10.186, 20.978], [4.751, 3.994, 20.543], [1.013, 9.155, 20.48], [1.928, 3.348, 16.6], [2.885, 1.647, 24.636], [2.882, 4.088, 24.587], [9.822, 0.014, 20.92], [8.243, 3.673, 20.492], [9.878, 1.648, 24.636], [2.885, 6.898, 24.636], [3.097, 2.726, 20.286], [5.548, 1.1, 15.476], [6.546, 6.498, 19.041], [1.108, 0.109, 18.987], [6.382, 9.338, 24.584], [8.133, 1.33, 22.81], [4.633, 6.577, 22.817], [4.924, 7.481, 19.683], [9.88, 0.212, 23.109], [2.785, 1.158, 19.066], [6.382, 6.896, 24.635], [9.883, 6.898, 24.634], [4.639, 9.301, 22.623], [4.63, 4.049, 22.627], [2.882, 0.212, 23.108], [6.252, 5.319, 20.944], [8.126, 2.307, 18.93], [1.132, 1.325, 22.825], [4.446, 9.202, 20.564], [4.634, 8.046, 24.208], [2.654, 7.974, 20.496], [2.883, 9.339, 24.577], [8.133, 2.796, 24.204], [6.509, 1.046, 19.341], [0.425, 8.121, 18.731], [8.133, 4.054, 22.622], [6.387, 1.645, 24.633], [8.132, 8.046, 24.209], [9.881, 4.09, 24.58], [6.385, 0.209, 23.108], [2.805, 10.492, 20.95], [7.278, 0.855, 13.582], [3.016, 6.511, 19.086], [9.729, 6.592, 19.608], [9.865, 5.088, 21.028], [1.133, 2.798, 24.213], [2.86, 7.792, 17.642], [2.884, 5.46, 23.113], [9.878, 9.339, 24.581], [2.725, 5.018, 17.32], [6.29, 2.614, 20.648], [6.244, 1.811, 14.171], [1.706, 3.103, 14.625], [8.989, 5.85, 15.367], [9.912, 8.019, 21.032], [4.925, 8.521, 15.097], [4.404, 4.939, 16.826], [4.588, 0.069, 19.088], [6.276, 7.489, 17.122], [8.547, 10.3, 12.859], [8.905, 8.618, 15.788], [1.233, 8.084, 17.122], [5.553, 2.141, 17.922], [4.211, 3.414, 16.036], [4.97, 1.796, 13.209], [10.113, 5.74, 16.447], [9.692, 10.392, 14.288], [6.999, 7.251, 14.696], [0.78, 9.397, 16.03], [8.132, 10.284, 19.18], [9.865, 9.92, 15.734], [0.765, 6.686, 16.096], [5.79, 7.347, 15.678], [0.068, 4.305, 16.586], [8.388, 9.218, 20.736]]}, "structure_after_r2SCAN": {"cell_angstrom": [10.5, 10.5, 30.0], "elements": "O O O O O O O O O O Si O O Si O Si O Si Si Si O O Si O Si Si O O O O O O O O O Si Si Si Si O O O O Si Si Si Si O O O O O O Si O Si Si Si O Si Si O O O Si O O O O O O O O O Hf O O Hf O O O O Hf Hf O Hf Hf O O O O O O O Hf Hf Hf O O O Hf O O O O Hf O O O O O Hf Hf O O O O Hf O O O Hf Hf O O Hf Hf O O O Hf O Hf O O Hf Hf O Hf O Hf O O O P O O O O Al O O Al O Al O O O P O O O O P O P O Al", "tags": "111111010110011001101100110001111110100000001100101011010100010101000000212212122222111121121111122112211112221212222211212122112222211111212211111111111111111111111111", "positions_angstrom": [[1.275, 6.709, 11.543], [3.222, 7.554, 12.925], [9.189, 10.243, 11.135], [1.099, 0.522, 10.484], [9.258, 5.853, 11.423], [0.249, 5.091, 13.282], [4.453, 9.65, 7.125], [2.761, 1.552, 16.504], [8.537, 1.467, 6.677], [7.944, 7.683, 10.1], [2.779, 6.275, 11.998], [7.376, 3.233, 5.364], [0.946, 4.693, 7.366], [1.346, 3.937, 12.993], [6.465, 10.232, 10.728], [6.876, 3.673, 9.287], [5.668, 2.308, 6.889], [3.707, 0.748, 12.599], [1.632, 2.042, 10.671], [7.638, 4.477, 6.405], [7.364, 4.896, 10.203], [6.919, 2.146, 9.861], [7.037, 1.801, 6.149], [3.736, 7.984, 9.184], [4.286, 2.119, 16.304], [10.251, 10.28, 9.942], [4.227, 7.091, 6.778], [0.634, 2.072, 6.957], [2.06, 8.692, 7.259], [7.642, 8.787, 12.557], [2.706, 4.83, 12.738], [3.807, 6.007, 10.77], [6.684, 3.132, 14.307], [2.823, 10.354, 13.719], [9.766, 7.687, 13.087], [10.15, 5.696, 7.389], [8.311, 7.696, 13.929], [1.544, 3.213, 7.695], [5.978, 0.838, 9.536], [6.539, 0.26, 5.772], [0.088, 8.867, 9.091], [5.784, 6.479, 8.754], [7.687, 3.846, 7.903], [4.573, 2.698, 8.015], [3.748, 8.991, 13.408], [4.77, 6.999, 9.939], [0.469, 8.68, 7.509], [9.09, 5.178, 6.264], [5.642, 7.736, 11.073], [5.279, 3.87, 8.929], [3.055, 1.659, 11.433], [10.352, 9.984, 6.733], [0.898, 3.031, 11.718], [6.964, 8.664, 11.025], [9.738, 0.863, 8.864], [10.409, 6.389, 12.374], [5.798, 6.813, 7.147], [8.471, 6.106, 10.077], [4.536, 1.378, 8.971], [9.944, 0.983, 7.263], [3.575, 8.362, 7.595], [4.472, 9.831, 12.189], [6.461, 5.6, 6.318], [9.245, 0.499, 16.364], [6.073, 9.755, 6.988], [0.81, 2.602, 17.951], [9.519, 5.755, 8.883], [6.605, 8.215, 6.836], [3.15, 3.108, 7.354], [6.627, 10.364, 8.404], [1.504, 2.949, 9.283], [10.481, 7.232, 6.992], [4.251, 1.147, 22.152], [8.876, 6.456, 16.914], [0.749, 7.868, 23.541], [0.746, 9.122, 21.958], [7.42, 7.591, 19.258], [5.998, 5.283, 22.441], [4.466, 5.112, 17.92], [0.751, 6.396, 22.153], [5.997, 3.908, 23.911], [7.745, 9.124, 21.958], [9.498, 5.285, 22.441], [4.251, 2.616, 23.543], [4.631, 6.15, 15.038], [0.771, 3.778, 19.784], [9.324, 0.968, 18.447], [2.716, 5.012, 20.227], [7.748, 6.399, 22.151], [0.718, 5.46, 18.682], [9.61, 2.523, 19.845], [0.752, 3.87, 21.961], [7.734, 5.004, 18.486], [5.903, 10.086, 20.34], [4.365, 3.737, 19.782], [0.657, 9.024, 19.829], [1.324, 3.429, 16.162], [2.5, 1.468, 23.969], [2.498, 3.909, 23.919], [9.469, -0.148, 20.303], [7.79, 3.568, 19.834], [9.494, 1.47, 23.968], [2.501, 6.72, 23.969], [2.617, 2.567, 19.771], [5.455, 1.238, 15.53], [6.188, 6.35, 18.433], [0.728, 0.024, 18.384], [5.998, 9.16, 23.916], [7.749, 1.152, 22.142], [4.249, 6.398, 22.15], [4.58, 7.325, 19.155], [9.496, 0.034, 22.442], [2.41, 1.062, 18.488], [5.997, 6.717, 23.968], [9.499, 6.72, 23.967], [4.255, 9.123, 21.956], [4.246, 3.871, 21.96], [2.498, 0.034, 22.441], [5.907, 5.056, 20.236], [7.659, 2.178, 18.285], [0.748, 1.146, 22.158], [4.072, 9.064, 19.902], [4.25, 7.868, 23.541], [2.286, 7.838, 19.903], [2.499, 9.161, 23.91], [7.749, 2.618, 23.537], [6.089, 0.91, 18.78], [0.121, 7.991, 18.108], [7.749, 3.876, 21.955], [6.003, 1.467, 23.966], [7.748, 7.868, 23.542], [9.497, 3.911, 23.912], [6.001, 0.031, 22.44], [2.441, 10.346, 20.294], [7.025, 0.725, 13.531], [2.667, 6.397, 18.51], [9.367, 6.463, 18.908], [9.456, 4.965, 20.363], [0.749, 2.619, 23.545], [2.588, 7.725, 17.069], [2.5, 5.281, 22.446], [9.494, 9.161, 23.913], [2.299, 5.03, 16.676], [5.941, 2.41, 20.152], [6.106, 1.808, 14.123], [1.479, 2.975, 14.258], [8.661, 6.12, 14.552], [9.555, 7.861, 20.357], [4.665, 8.651, 14.754], [3.975, 5.016, 16.171], [4.212, -0.074, 18.391], [5.975, 7.46, 16.631], [8.394, 10.474, 12.676], [8.591, 8.862, 15.107], [0.973, 8.053, 16.551], [4.752, 2.376, 17.866], [4.018, 3.46, 15.498], [4.8, 1.782, 13.22], [9.641, 5.896, 15.729], [9.667, 10.698, 13.878], [6.659, 7.336, 14.193], [0.524, 9.447, 15.584], [7.747, 10.164, 18.618], [9.658, 10.039, 15.257], [0.406, 6.735, 15.533], [5.505, 7.392, 15.19], [-0.453, 4.422, 15.922], [8.075, 9.035, 20.094]]}, "run_times": ["melt and quench of 2 cells with the learned potential PET-MAD, 64 runs (168 atoms): 2,604 to 7,128 s each on 4 vCPUs (AMD EPYC, Intel Xeon).", "r²SCAN relaxation, 127 runs (168 atoms): 114 to 1,436 s each on 16 vCPUs (AMD EPYC, Intel Xeon).", "HSE06 single point, 4 runs (168 atoms): 409 to 771 s each on 16 vCPUs (AMD EPYC, Intel Xeon)."]}